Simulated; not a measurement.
{"formula": "CdP4", "space_group": "P2_1/c", "property": "relaxed structure and ground state", "method": {"name": "r²SCAN", "program": "VASP 6.6.1", "in_general": "The crystal is relaxed with density functional theory in VASP, a plane-wave PAW code, using r²SCAN, a meta-GGA functional, with spin. DFT starts from a learned potential's guess (PET-MAD or PET-OMat) where that lies near the starting structure, and from the starting structure too where the guess goes far. A few collinear magnetic orders are tried wherever a moment survives, and the relaxation keeps the starting symmetry unless such an order lowers it. All this is at 0 K, for perfectly ordered crystals, without zero-point energy, spin–orbit coupling, a Hubbard U or long-range dispersion forces. VASP gives the energies, forces and stresses, and our own optimiser moves the atoms and the cell, with the stress corrected for the finite cutoff."}, "structure": {"cell": {"a": 5.285, "b": 5.174, "c": 7.656, "beta": 99.37}, "sites": [["Cd", "2a", 0, 0, 0], ["P", "4e", 0.2623, 0.2105, 0.7519], ["P", "4e", 0.3995, 0.6021, 0.1003]], "relaxed_in": "r²SCAN", "starting_structure": "a measured one from the Crystallography Open Database", "before_relaxation": {"space_group": "P2_1/c", "cell": {"a": 5.27, "b": 5.19, "c": 7.66, "beta": 99.47}, "sites": [["Cd", "2a", 0, 0, 0], ["P", "4e", 0.259, 0.205, 0.75], ["P", "4e", 0.398, 0.603, 0.097]]}}, "values": {"volume_Å3_per_atom": 20.65, "density_g_per_cm3": 3.8, "formation_energy_eV_per_atom": -0.141, "cohesive_energy_eV_per_atom": 3.07, "band_gap_eV": 0.61, "least_direct_gap_eV": 0.8, "magnetic_order": "none"}, "measured": ["Measured at an unlisted temperature: a = 5.270 Å, b = 5.190 Å, c = 7.660 Å and β = 99.47° (Krebs et al., Zeitschrift für anorganische und allgemeine Chemie 285, 15, 1956; COD 1537549). The relaxed volume is 0.1% smaller. In the measured cell, the relaxed fractional coordinates put every atom within 0.04 Å of its measured place."], "notes_on_the_results": {"notes": ["Relaxed CdP₄: space group P2_1/c, 10 atoms in the primitive cell, 20.65 Å³ per atom, 3.80 g/cm³", "Neighbours: Cd has 6 P (2 at 2.65, 2 at 2.75 and 2 at 2.96 Å) [CdP₆ octahedron, uneven bonds, angles 86 to 94°]. P1 has 2 P at 2.18 Å (107° apart) and 2 Cd at 2.65 and 2.75 Å. P2 has 3 P (2 at 2.18 and 1 at 2.27 Å) and 1 Cd at 2.96 Å.", "Formation energy: −0.141 eV per atom, from hcp Cd (space group P6_3/mmc) and black P (space group Cmce; measured enthalpies usually start from red P or else from white P, which lies higher).", "Magnetism: no moments survive from a start with parallel spins.", "Band gap (r²SCAN): 0.61 eV, indirect, from Γ to a point near k = (0.11, 0, −0.21). At their nearest, the two edges' k-points lie 0.20 Å⁻¹ apart. The least direct gap is 0.80 eV, at a point near k = (0.05, 0, −0.02). Here k is in the reciprocal axes of the conventional cell."]}, "run_times": {"this_calculation": ["VASP, r²SCAN single point, 3 runs (10 atoms): from 90 s (24 k-points, spin-polarised, light settings) to 2.4 min (128 k-points) on 4 vCPUs, summing to 6.0 min.", "The learned potential PET-OMat, finite-difference Hessian to precondition DFT's relaxation (10 atoms): 12 s on 4 vCPUs (AMD EPYC).", "VASP, r²SCAN relaxation (10 atoms, 48 k-points, 5 steps): 2.2 min on 16 vCPUs (Intel Xeon).", "VASP, r²SCAN single point with band energies (10 atoms, 96 k-points, bands at 236 k-points): 3.1 min on 16 vCPUs (Intel Xeon).", "Together these used 1.8 vCPU-hours."]}}